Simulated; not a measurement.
{"formula": "Mg2Pt4AlSi3", "space_group": "P-4m2", "property": "relaxed structure and formation energy", "method": {"name": "r²SCAN", "program": "our DFT code", "known_error": "On alloys and other crystals with few anions or none in our tests, it missed measured formation enthalpies by 0.05 eV per atom and volumes by 1.5% on average. Its competing phases and elements may have used any of our builds. Put on one zero, their energies agreed within 0.13 meV per atom in nine of ten, but about one magnetic run in fifty ended in another state."}, "notes": ["A learned potential took the relaxation's first steps, and DFT finished it. No distortion of lower symmetry was looked for, except any that an order of spins or orbitals brings, so the crystal may be unstable against one.", "The values with spin–orbit coupling rest on a further run, with no atom moved. All the others leave it out. In our tests on six compounds, our DFT code and VASP differed by 0.01 eV per atom on average in the coupling's effect on the formation energy.", "The hull is built from a list of measured and predicted phases of these elements, in the same method. Most of those were relaxed by a learned potential and then loosely by DFT, which in a few left the potential's cell as it was.", "In our tests the cohesive energies of 22 transition metals missed by 0.4 eV per atom on average, and a compound carries its elements' errors in proportion.", "The states at the Fermi level are averaged over about 0.1 eV.", "A label such as Pt1 counts that element's sites, in the structure's order.", "The formation energy is relative to hcp Mg, fcc Pt, fcc Al and diamond Si.", "Our list of phases has no other structure of this formula, so none was compared."], "caution": "Some of these results are doubtful; see the notes after them.", "structure": {"cell": {"a": 3.907, "c": 10.736}, "sites": [["Mg", "2g", 0, 0.5, 0.2582], ["Pt", "1a", 0, 0, 0], ["Pt", "1b", 0.5, 0.5, 0], ["Pt", "2g", 0, 0.5, 0.645], ["Al", "1c", 0.5, 0.5, 0.5], ["Si", "1d", 0, 0, 0.5], ["Si", "2g", 0, 0.5, 0.8621]], "relaxed_in": "r²SCAN", "before_relaxation": {"source": "a calculated one from the Alexandria database", "space_group": "P-4m2", "cell": {"a": 3.924, "c": 10.867}, "sites": [["Mg", "2g", 0, 0.5, 0.2594], ["Pt", "1a", 0, 0, 0], ["Pt", "1b", 0.5, 0.5, 0], ["Pt", "2g", 0, 0.5, 0.6463], ["Al", "1c", 0.5, 0.5, 0.5], ["Si", "1d", 0, 0, 0.5], ["Si", "2g", 0, 0.5, 0.862]]}}, "values": {"formation_energy_eV_per_atom": -0.748, "energy_above_hull_meV_per_atom": 108, "cohesive_energy_eV_per_atom": 5.12, "band_gap_eV": 0.0, "states_at_fermi_level_per_eV_per_atom": 0.44, "unenhanced_sommerfeld_coefficient_mJ_per_K2_per_mol_of_atoms": 1.04, "density_g_per_cm3": 9.53, "volume_Å3_per_atom": 16.39, "magnetic_order": "none", "formation_energy_with_spin_orbit_eV_per_atom": -0.737, "band_gap_with_spin_orbit_eV": 0.0, "states_at_fermi_level_with_spin_orbit_per_eV_per_atom": 0.43, "dimensions_of_bonding": 3, "is_polar": false, "nearest_neighbours_Å": {"Pt–Si": 2.33, "Pt–Al": 2.5, "Mg–Pt": 2.95}, "neighbours": {"Mg": "8 Pt (4 at 2.95 and 4 at 3.39 Å), 6 Si (4 at 3.05 and 2 at 3.25 Å) and 2 Al at 3.25 Å", "Pt1 and Pt2": "4 Si at 2.45 Å, 4 Pt at 2.76 Å and 4 Mg at 3.39 Å", "Pt3": "3 Si (1 at 2.33 and 2 at 2.50 Å), 2 Al at 2.50 Å and 4 Mg at 2.95 Å", "Al": "4 Pt at 2.50 Å, 4 Si at 2.76 Å and 4 Mg at 3.25 Å [distorted cuboctahedron]", "Si1": "4 Pt at 2.50 Å, 4 Al at 2.76 Å and 4 Mg at 3.25 Å [distorted cuboctahedron]", "Si2": "5 Pt (1 at 2.33 and 4 at 2.45 Å) and 4 Mg at 3.05 Å"}, "shortest_distances_of_other_pairs_Å": {"Mg–Mg": 3.91, "Al–Al": 3.91, "Si–Si": 3.91}, "lowest_mixture_of_other_formulas": [{"formula": "Mg4Pt7Si6", "space_group": "Im-3m", "share_of_atoms": 0.708, "formation_energy_eV_per_atom": -0.824, "structure_is_by_analogy": true}, {"formula": "Pt2Al3", "space_group": "P-3m1", "share_of_atoms": 0.125, "formation_energy_eV_per_atom": -1.083, "structure_is_from": "the Materials Project"}, {"formula": "Mg4Pt4Si3", "space_group": "C2/c", "share_of_atoms": 0.092, "formation_energy_eV_per_atom": -0.844, "structure_is_by_analogy": true}, {"formula": "PtAlSi", "space_group": "F-43m", "share_of_atoms": 0.075, "formation_energy_eV_per_atom": -0.796, "structure_is_from": "Alexandria"}], "energy_above_that_mixture_meV_per_atom": 108}, "notes_on_the_results": {"notes": ["In a separate calculation of its elastic constants at 0 K, a strain lowered the structure's energy, so it came out mechanically unstable. These values are for it undistorted.", "No lower state came from starting with parallel spins."]}, "run_times": {"relaxation_and_ground_state": ["The learned potential PET-MAD, first guess at the structure, which DFT may not use (10 atoms): 11 s on 4 vCPUs (Intel Xeon).", "Our DFT code, r²SCAN single point, 5 runs (10 atoms): from 11 s (196 k-points, light settings) to 31 s (588 k-points) on 4 vCPUs (Intel Xeon), summing to 1.7 min.", "Our DFT code, r²SCAN relaxation (10 atoms, 256 k-points, 6 steps): 7 s on 16 vCPUs (AMD EPYC).", "Our DFT code, r²SCAN single point with band energies (10 atoms, 294 k-points, bands at 149 k-points): 26 s on 16 vCPUs (Intel Xeon).", "Our DFT code, r²SCAN single point with density of states (10 atoms, 128 k-points, 1,024-point k-mesh for the density of states): 23 s on 4 vCPUs (Intel Xeon).", "Our DFT code, r²SCAN+SOC single point with density of states (10 atoms, 128 k-points, 1,024-point k-mesh for the density of states): 14 s on 16 vCPUs (AMD EPYC).", "Together these used 22 vCPU-minutes."]}}